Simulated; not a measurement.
{"formula": "FeNi15Zn4", "space_group": "P4/mmm", "property": "electric field gradients and quadrupole couplings", "method": {"name": "r²SCAN", "program": "our DFT code", "known_error": "In our tests on 74 crystals, none a known magnet or with a U, 83 quadrupole couplings lay typically 10% from the measured ones, but small ones can be far off, and in four salts with nearly degenerate d orbitals Fe's Mössbauer splittings were mostly 1.6 to 3 times too large."}, "notes": ["The gradients are for atoms at rest. Vzz is the tensor's principal value of largest size. A coupling is the size of eQVzz/h, for the isotope's tabulated quadrupole moment Q (Stone, IAEA, INDC(NDS)-0833, 2021). A site's number counts its element's sites in the structure's order.", "The gradients are those of the magnetic state, whose order, uneven filling of the orbitals or slight distortion can give a site a gradient or an asymmetry that the structure's symmetry forbids. Where it makes a site's atoms differ, the largest is given. An NQR line leaves out the hyperfine field of that order, which would split it.", "The remaining notes are on the crystal's structure and ground state.", "r²SCAN puts the magnetic metals Cr, Fe and Co too low in energy beside many of their compounds, so one that has been made can seem unstable, most of all where that element is among its competing phases.", "r²SCAN can give a metal moments that are too large, or that the real one lacks, and can choose the wrong order."], "caution": "Some of these results are doubtful; see the notes after them.", "structure": {"cell": {"a": 3.53, "c": 17.62}, "sites": [["Fe", "1a", 0, 0, 0], ["Ni", "1c", 0.5, 0.5, 0], ["Ni", "2e", 0, 0.5, 0.5], ["Ni", "2h", 0.5, 0.5, 0.199], ["Ni", "2h", 0.5, 0.5, 0.3998], ["Ni", "4i", 0, 0.5, 0.0978], ["Ni", "4i", 0, 0.5, 0.2993], ["Zn", "2g", 0, 0, 0.1994], ["Zn", "2g", 0, 0, 0.3996]], "relaxed_in": "r²SCAN", "starting_structure": "a calculated one from the Alexandria database"}, "values": {"sites": {"Fe": {"Vzz_1e21_V_per_m2": 0.03}, "Ni1": {"Vzz_1e21_V_per_m2": 0.15, "asymmetry": 0.0, "isotope": "61Ni", "quadrupole_coupling_size_MHz": 0.574, "highest_NQR_line_MHz": 0.287}, "Ni2": {"Vzz_1e21_V_per_m2": -0.63, "asymmetry": 0.01, "isotope": "61Ni", "quadrupole_coupling_size_MHz": 2.48, "highest_NQR_line_MHz": 1.24}, "Ni3": {"Vzz_1e21_V_per_m2": 0.32, "asymmetry": 0.0, "isotope": "61Ni", "quadrupole_coupling_size_MHz": 1.25, "highest_NQR_line_MHz": 0.623}, "Ni4": {"Vzz_1e21_V_per_m2": -0.53, "asymmetry": 0.0, "isotope": "61Ni", "quadrupole_coupling_size_MHz": 2.07, "highest_NQR_line_MHz": 1.04}, "Ni5": {"Vzz_1e21_V_per_m2": -0.38, "asymmetry": 0.47, "isotope": "61Ni", "quadrupole_coupling_size_MHz": 1.47, "highest_NQR_line_MHz": 0.762}, "Ni6": {"Vzz_1e21_V_per_m2": -0.18, "asymmetry": 0.5, "isotope": "61Ni", "quadrupole_coupling_size_MHz": 0.716, "highest_NQR_line_MHz": 0.373}, "Zn1": {"Vzz_1e21_V_per_m2": 0.17, "asymmetry": 0.0, "Vzz_axis": "along c", "isotope": "67Zn", "quadrupole_coupling_size_MHz": 0.491, "highest_NQR_line_MHz": 0.147}, "Zn2": {"Vzz_1e21_V_per_m2": 0.03}}}, "ground_state": {"method": "r²SCAN", "program": "our DFT code", "energy_above_hull_meV_per_atom": 16, "magnetic_order": "ferromagnetic"}, "notes_on_the_results": {"notes": ["At Zn1, a coarser mesh of k-points changes the gradient by 13%.", "At Zn2, a coarser mesh of k-points changes the gradient by 44%.", "The gradient at Ni1, Ni2, Ni3, Ni4, Ni5 and Ni6 is less sure than the known error says. In our repeats of gradients over 0.3 × 10²¹ V/m² that passed our other checks, our DFT code's and VASP's sizes differed by over a quarter at 17 of 48 sites of Ni and 12 of 44 of Ir, against 4% of all others.", "At Fe, Ni1, Ni2, Ni3, Ni4, Ni5 and Ni6, a coarser mesh of k-points may change the gradient by up to a quarter, or by 0.04 × 10²¹ V/m² where it is small.", "At Fe the asymmetry comes out as 0.00. Only Vzz is given as a value, and it shows only that the gradient is near zero, since in a metal so small a one may be mostly the k-mesh's noise.", "At Zn2 the asymmetry comes out as 0.00, with Vzz along c, and 67Zn's coupling and highest NQR line as 0.098 and 0.03 MHz. Only Vzz is given as a value, and it shows only that the gradient is near zero, since in a metal so small a one may be mostly the k-mesh's noise."]}, "run_times": {"this_property": ["Our DFT code, r²SCAN single point with electric field gradients, 2 runs (20 atoms, spin-polarised): 58 s (392 k-points) and 69 s (900 k-points) on 16 vCPUs (AMD EPYC)."]}}